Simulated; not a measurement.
{"material": "amorphous Hf₅₄Zr₂₀Y₁₅Si₁₁ oxynitride with 35% N", "nominal_atomic_percent": {"Hf": 20.47, "N": 21.73, "O": 40.36, "Si": 4.17, "Y": 5.69, "Zr": 7.58}, "how_its_cells_were_made": "The learned potential PET-MAD-S 1.6 cooled 6 melts of about 100 atoms (starting temperature 4200 to 4500 K) at 93 to 99 K/ps, with its pressure corrected to DFT's, to 45% of their starting temperature, and then to 300 K in a few ps. VASP, in r²SCAN+rVV10 without spin, then relaxed each glass's atoms and volume at 0 K. Springs kept the hot anions from pairing. So fast a quench leaves more disorder than a real glass has, and the composition may really crystallise or unmix.", "cell": "Number 2 of 6. One cell's values scatter about the glass's.", "atoms_in_the_cell": {"Hf": 21, "N": 21, "O": 40, "Si": 4, "Y": 5, "Zr": 7}, "structure": {"method": "A learned potential's quench, last relaxed in r²SCAN+rVV10 by our DFT code.", "cubic_cell_side_angstrom": 10.772, "positions_angstrom": {"Hf": [[5.59, 9.36, 9.55], [7.76, 3.65, 6.73], [8.19, 5.46, 3.4], [0.99, 5.94, 9.48], [5.09, 9.76, 5.73], [6.18, 1.87, 9.6], [4.34, 6.17, 9.3], [2.1, 8.61, 3.9], [7.95, 2.54, 1.67], [3.8, 4.83, 6.36], [8.77, 8.27, 4.66], [9.51, 1.52, 9.45], [4.7, 0.18, 2.03], [2.89, 1.51, 4.72], [10.51, 7.29, 1.8], [3.26, 0.4, 7.72], [2.8, 7.98, 6.92], [5.37, 4.63, 1.02], [3.05, 7.4, 1.03], [7.62, 0.2, 4.07], [7.94, 7.27, 10.45]], "N": [[4.22, 0.8, 6.0], [8.66, 4.3, 5.01], [7.04, 9.22, 5.79], [7.08, 8.17, 8.64], [9.96, 6.77, 3.79], [2.31, 7.04, 8.58], [2.7, 4.09, 7.92], [4.32, 9.36, 7.67], [7.96, 5.35, 7.81], [9.68, 10.58, 8.29], [2.45, 6.06, 5.47], [9.15, 1.23, 2.87], [9.86, 7.0, 9.3], [7.05, 6.98, 4.25], [1.1, 3.02, 1.93], [1.1, 8.46, 5.64], [4.9, 4.14, 9.65], [5.86, 4.3, 6.04], [0.06, 5.36, 7.47], [4.07, 8.17, 4.89], [6.66, 4.07, 2.71]], "O": [[9.47, 8.59, 0.51], [6.77, 0.81, 2.2], [1.82, 6.89, 2.67], [5.7, 9.96, 3.64], [4.45, 6.26, 2.29], [9.49, 3.97, 2.52], [7.9, 1.06, 10.72], [6.18, 6.15, 10.71], [9.23, 10.22, 5.27], [0.49, 9.12, 2.62], [4.52, 1.67, 3.39], [3.67, 3.67, 1.75], [1.22, 7.74, 0.25], [4.31, 7.98, 10.29], [0.79, 1.36, 4.4], [2.45, 2.9, 10.3], [1.68, 9.9, 7.97], [7.81, 2.44, 8.5], [1.87, 1.59, 6.69], [0.72, 4.18, 4.79], [7.08, 1.82, 5.14], [6.54, 0.11, 8.46], [5.15, 0.26, 10.76], [4.22, 1.83, 8.77], [3.56, 3.54, 4.73], [9.87, 2.32, 6.36], [2.97, 5.68, 10.75], [0.26, 5.34, 0.76], [4.59, 6.49, 7.32], [2.83, 1.07, 1.39], [8.27, 9.27, 2.96], [2.63, 10.54, 3.7], [10.39, 0.24, 0.23], [3.93, 8.96, 2.02], [0.2, 2.73, 8.9], [9.5, 3.06, 0.29], [8.6, 6.39, 1.46], [6.96, 9.0, 0.41], [6.32, 2.89, 0.52], [9.23, 7.36, 6.55]], "Si": [[3.54, 3.31, 9.16], [9.38, 6.23, 7.85], [10.56, 3.86, 1.26], [2.54, 2.66, 1.12]], "Y": [[6.67, 6.73, 6.6], [2.38, 4.83, 3.33], [0.7, 0.52, 2.32], [0.23, 10.76, 6.37], [0.22, 9.18, 9.58]], "Zr": [[0.39, 6.26, 5.53], [7.93, 9.72, 7.58], [5.74, 3.11, 4.32], [10.0, 2.81, 4.33], [0.75, 3.37, 7.18], [5.38, 7.83, 3.37], [8.47, 10.24, 1.16]]}}, "density": {"method": "The volume that VASP's r²SCAN+rVV10 gave after the learned potential's quench.", "known_error": "It was 4% from the measured density (root mean square) in 45 oxide glasses and dense films.", "g_per_cm3": 7.81}, "thermal_conductivity": {"method": "Calculated by the harmonic theory of Allen and Feldman, in r²SCAN+rVV10 without spin, by our plane-wave PAW DFT code. That relaxed the cell's atoms again at its volume, to 0.003 eV/Å, and found its force constants by perturbation theory, at 500 eV and Γ. They were interpolated to 4×4×4 wavevectors, with the long-ranged forces of the Born charges. A mode's diffusivity sums its couplings to the others by the heat flux, and we gave that sum's delta function a Gaussian's standard deviation of 1.2 meV, which is four spacings of the lower half of the modes. The modes have Bose–Einstein statistics, and the structure is frozen at every temperature. Anharmonicity, the long free paths of sound waves, any electrons' heat and a film's interfaces are left out.", "known_error": "It usually reads low, and it failed its check on films. For about 55 bulk oxide glasses at room temperature, it gave a median 0.8 of the measured value, and 0.65 to 1.1 for eight in ten. About a quarter of those were measured as diffusivities, which we multiplied by our own heat capacities. For 19 oxide and nitride films the median was 0.8 too, but that range was 0.5 to 1.6, and it predicted the changes between one laboratory's films no better than assuming none. In–Zn and In–Ga–Zn oxides read 0.45 to 0.75, and no oxide of Hf or Zr could be checked. Other temperatures are nearly unchecked, and the cold values can be much lower still, as Si₃N₄'s was at 100 K.", "at_300_k_w_per_m_k": 0.827, "along_x_y_and_z_at_300_k_w_per_m_k": [0.841, 0.843, 0.796], "by_temperature_w_per_m_k": {"100 K": 0.416, "150 K": 0.568, "200 K": 0.683, "250 K": 0.766, "300 K": 0.827, "400 K": 0.902, "500 K": 0.944, "600 K": 0.97}}, "dielectric_response": {"method": "Perturbation theory in r²SCAN+rVV10 by our DFT code, on a shifted 2×2×2 mesh, with the ions' part from the harmonic modes at Γ. One soft mode can dominate that part in a cell.", "known_error": "These weren't themselves checked against measurements. In 356 oxide cells both constants were a median 2% above those of a method in VASP, whose static constant erred by about 25% against measured oxides. That one was 1.6 to 1.8 times too high for five of nine films with much La or Zr, and only 0.4 to 0.6 of the four highest measured constants, those of Nb₂O₅, SrTa₂O₆, LaLuO₃ and a bismuth borate.", "electronic_dielectric_constant": 5.24, "static_dielectric_constant": 25.5, "mean_born_charges_e": {"Hf": 4.88, "N": -3.1, "O": -2.6, "Si": 3.4, "Y": 3.83, "Zr": 4.85}}, "run_times": ["r²SCAN+rVV10 relaxation, perturbation theory with a field and Allen–Feldman sums in our DFT code (98 atoms): 838 s on 16 vCPUs (AMD EPYC)."]}